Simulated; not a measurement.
{"material": "amorphous B₀.₈Si₀.₂O₁.₆ on monolayer MoS₂", "family": "amorphous insulators on monolayer channels", "design": {"channel": "MoS2", "host": "B", "guest": "Si", "share": 0.2, "nitrogen": 0}, "what": "one cell of amorphous B₀.₈Si₀.₂O₁.₆", "formula": "B40O80Si10", "method": "Quenched from the melt with the learned potential PET-MAD, which also gave the vibrations, and relaxed with its cell in r²SCAN (our DFT code). The gap with vibrations is from one snapshot, so its difference from the gap at rest is noisy. A gap is at Γ. It passes over one filled level for every 20 anions, and up to as many empty ones that are spread over fewer than ten atoms. The optical permittivity is from r²SCAN in VASP.", "check_against_measurements": {"summary": "This method failed its check, against 20 barriers for holes by photoemission on MoS₂ and WS₂ of one or more layers. A change of insulator was 1.31 eV off (root mean square), where 0.5 was allowed and predicting no change gives 1.28. The values were 1.0 eV off, and the worst, one each of TiO₂ and ZnO, 2.5 eV. Three changes of channel on silica were 0.95 eV off, against 0.57. Six conduction edges by internal photoemission were from 0.4 eV too low to 1.4 eV too high. These figures are from before hydrogen was tethered to the anions in the melt. The channel's gap, which the barrier for electrons subtracts, is unchecked, as are the density, the permittivity and the bonds.", "properties": {}}, "caveats": ["By our own rule, a cell is partly crystallised if its cations' strongest Bragg peak is over half a perfect crystal's. Glassy ones have 0.15 to 0.4 of it, and some lie between.", "The hybrid's gaps of these glasses can miss those of real films by about 2 eV either way. Silica's is 9.9 eV against a measured 8.9 (Afanas'ev and Stesmans, 2000)."], "quench_ps": 13.8, "partly_crystallised": false, "density_g_cm3": 1.654, "optical_permittivity_zz": 1.921, "gap_ev": {"r2scan": 5.837, "hse06": 6.869, "dielectric_dependent_pbe0": 10.328, "dielectric_dependent_pbe0_with_vibrations": 9.769}, "cations": {"B": {"anions_around": 3.0, "median_bond_angstrom": 1.367}, "Si": {"anions_around": 4.0, "median_bond_angstrom": 1.614}}, "largest_force_left_ev_angstrom": 0.133, "structure_from_learned_potential": {"lattice_angstrom": [[12.592, 0.0, 0.0], [0.0, 12.592, 0.0], [0.0, 0.0, 12.592]], "sites_fractional": [["O", 0.111, 0.7094, 0.7298], ["O", 0.676, 0.4039, 0.0432], ["O", 0.0502, 0.2806, 0.866], ["B", 0.8544, 0.6491, 0.7824], ["B", 0.501, 0.1315, 0.5792], ["B", 0.6718, 0.6337, 0.1352], ["O", 0.6264, 0.5196, 0.6842], ["O", 0.6362, 0.3407, 0.4592], ["Si", 0.5553, 0.6279, 0.6809], ["O", 0.86, 0.4246, 0.0446], ["O", 0.0319, 0.113, 0.3554], ["B", 0.3799, 0.5425, 0.8957], ["O", 0.8437, 0.9351, 0.8438], ["O", 0.8819, 0.8444, 0.2725], ["Si", 0.7755, 0.92, 0.2651], ["O", 0.7513, 0.5602, 0.1185], ["O", 0.7045, 0.2434, 0.9486], ["O", 0.9875, 0.8489, 0.7637], ["B", 0.0145, 0.2149, 0.3249], ["O", 0.1498, 0.3519, 0.6905], ["O", 0.2089, 0.1602, 0.2113], ["O", 0.2645, 0.9706, 0.5584], ["B", 0.3222, 0.3766, 0.9782], ["O", 0.3904, 0.1401, 0.7917], ["O", 0.8362, 0.0534, 0.0203], ["Si", 0.1027, 0.237, 0.7586], ["O", 0.7992, 0.3238, 0.3183], ["B", 0.9494, 0.4809, 0.0232], ["O", 0.9398, 0.6227, 0.719], ["O", 0.7288, 0.9405, 0.3809], ["B", 0.9495, 0.1713, 0.6047], ["O", 0.6657, 0.4056, 0.8571], ["B", 0.3699, 0.5219, 0.6872], ["B", 0.6819, 0.3495, 0.9484], ["Si", 0.729, 0.4034, 0.3987], ["Si", 0.9675, 0.8409, 0.1773], ["O", 0.9435, 0.5862, 0.005], ["B", 0.3092, 0.1973, 0.7576], ["B", 0.8805, 0.3389, 0.3912], ["O", 0.2896, 0.7803, 0.2252], ["B", 0.9866, 0.6828, 0.0261], ["B", 0.0223, 0.0616, 0.4519], ["B", 0.7613, 0.4655, 0.0704], ["O", 0.393, 0.6464, 0.9183], ["B", 0.8714, 0.3426, 0.6546], ["O", 0.1271, 0.2372, 0.0602], ["O", 0.9632, 0.9552, 0.1154], ["O", 0.2478, 0.0502, 0.3596], ["B", 0.0652, 0.4339, 0.6758], ["O", 0.0763, 0.7108, 0.9725], ["O", 0.6927, 0.5126, 0.3438], ["O", 0.552, 0.1909, 0.8605], ["O", 0.0307, 0.1728, 0.6786], ["B", 0.8884, 0.8442, 0.8082], ["O", 0.4943, 0.0038, 0.0424], ["B", 0.4826, 0.0912, 0.0819], ["Si", 0.1091, 0.3281, 0.973], ["B", 0.4519, 0.7113, 0.8512], ["Si", 0.7164, 0.4726, 0.7607], ["B", 0.4966, 0.1613, 0.774], ["B", 0.2641, 0.3691, 0.6716], ["B", 0.4813, 0.8063, 0.4317], ["O", 0.0865, 0.8179, 0.215], ["O", 0.0988, 0.5337, 0.6774], ["O", 0.3609, 0.2869, 0.0258], ["B", 0.1446, 0.7966, 0.9593], ["O", 0.7836, 0.3886, 0.6907], ["O", 0.4312, 0.3583, 0.1826], ["O", 0.7093, 0.8854, 0.9954], ["O", 0.7861, 0.5696, 0.8086], ["O", 0.5726, 0.8378, 0.3809], ["B", 0.6885, 0.8242, 0.0829], ["O", 0.9697, 0.3914, 0.6699], ["O", 0.8682, 0.2419, 0.6139], ["O", 0.5458, 0.8697, 0.7036], ["O", 0.438, 0.5861, 0.6373], ["B", 0.4483, 0.8733, 0.7463], ["B", 0.3115, 0.794, 0.3312], ["O", 0.0443, 0.4286, 0.0155], ["O", 0.4931, 0.2897, 0.3451], ["O", 0.8362, 0.7488, 0.8199], ["O", 0.5147, 0.4737, 0.2998], ["O", 0.4288, 0.0537, 0.5653], ["B", 0.6502, 0.8889, 0.4392], ["O", 0.469, 0.8211, 0.5366], ["O", 0.8428, 0.4117, 0.4668], ["B", 0.5542, 0.2729, 0.434], ["O", 0.3677, 0.9348, 0.7062], ["B", 0.6515, 0.1656, 0.8948], ["O", 0.4756, 0.1826, 0.1316], ["O", 0.9334, 0.7481, 0.0939], ["B", 0.0815, 0.8003, 0.7836], ["O", 0.2041, 0.8351, 0.0395], ["O", 0.6016, 0.6177, 0.2161], ["O", 0.5332, 0.1855, 0.4913], ["Si", 0.2012, 0.8515, 0.1664], ["O", 0.694, 0.8631, 0.1839], ["B", 0.5698, 0.8271, 0.5997], ["O", 0.0839, 0.975, 0.468], ["O", 0.8155, 0.0301, 0.2072], ["B", 0.1259, 0.2116, 0.1654], ["O", 0.3278, 0.2869, 0.695], ["O", 0.1491, 0.8386, 0.8598], ["B", 0.8726, 0.0169, 0.115], ["O", 0.2198, 0.9771, 0.1863], ["O", 0.6664, 0.719, 0.0689], ["O", 0.6886, 0.066, 0.8794], ["O", 0.6086, 0.7154, 0.6085], ["O", 0.3784, 0.4681, 0.9752], ["O", 0.3639, 0.5038, 0.7944], ["O", 0.9519, 0.0992, 0.5258], ["O", 0.5411, 0.161, 0.6764], ["O", 0.4184, 0.811, 0.8327], ["B", 0.4224, 0.277, 0.1137], ["B", 0.2245, 0.0607, 0.254], ["O", 0.4048, 0.7604, 0.3685], ["B", 0.0464, 0.6264, 0.7085], ["B", 0.3593, 0.9824, 0.6103], ["O", 0.2983, 0.4596, 0.6286], ["B", 0.4822, 0.3734, 0.2773], ["O", 0.975, 0.2893, 0.3952], ["O", 0.2356, 0.8437, 0.3941], ["O", 0.6505, 0.8902, 0.5454], ["Si", 0.2108, 0.9585, 0.444], ["O", 0.2078, 0.1704, 0.7834], ["O", 0.0413, 0.2463, 0.2251], ["Si", 0.7677, 0.9828, 0.9361], ["O", 0.2238, 0.3707, 0.9312], ["B", 0.6024, 0.5354, 0.286], ["O", 0.5374, 0.6643, 0.8034]]}, "structure_after_r2scan": {"lattice_angstrom": [[13.607, 0.324, -0.051], [0.324, 12.399, -0.265], [-0.051, -0.265, 11.876]], "sites_fractional": [["O", 0.0681, 0.7163, 0.7084], ["O", 0.6779, 0.4408, 0.0335], ["O", 0.0517, 0.3037, 0.8408], ["B", 0.8469, 0.6384, 0.7885], ["B", 0.513, 0.1414, 0.6051], ["B", 0.6521, 0.653, 0.1501], ["O", 0.6352, 0.4871, 0.6825], ["O", 0.6526, 0.3058, 0.4218], ["Si", 0.5539, 0.5873, 0.6704], ["O", 0.8477, 0.4554, 0.0469], ["O", 0.0411, 0.0682, 0.3343], ["B", 0.37, 0.5436, 0.9015], ["O", 0.8071, 0.9313, 0.8493], ["O", 0.9274, 0.8515, 0.3147], ["Si", 0.8178, 0.9108, 0.2971], ["O", 0.7393, 0.6017, 0.1137], ["O", 0.6649, 0.2563, 0.9876], ["O", 0.9485, 0.8574, 0.7595], ["B", 0.0015, 0.1611, 0.2928], ["O", 0.1511, 0.3519, 0.6631], ["O", 0.183, 0.1893, 0.2146], ["O", 0.2963, 0.012, 0.5606], ["B", 0.2864, 0.3989, 0.9978], ["O", 0.3764, 0.1559, 0.817], ["O", 0.8337, 0.0457, 0.0375], ["Si", 0.1098, 0.2422, 0.7382], ["O", 0.8025, 0.2817, 0.2725], ["B", 0.9349, 0.496, 0.0232], ["O", 0.9305, 0.6013, 0.7306], ["O", 0.762, 0.9223, 0.4143], ["B", 0.9661, 0.155, 0.5912], ["O", 0.7097, 0.3717, 0.8463], ["B", 0.3713, 0.5013, 0.6807], ["B", 0.6848, 0.3559, 0.9549], ["Si", 0.7343, 0.3649, 0.3568], ["Si", 0.995, 0.8375, 0.2035], ["O", 0.9434, 0.5991, 0.9916], ["B", 0.3021, 0.2058, 0.7634], ["B", 0.8753, 0.2971, 0.3529], ["O", 0.3019, 0.8159, 0.1955], ["B", 0.9926, 0.6856, 0.0332], ["B", 0.0438, 0.038, 0.4452], ["B", 0.7547, 0.5021, 0.0647], ["O", 0.3982, 0.6452, 0.9231], ["B", 0.8906, 0.3357, 0.6288], ["O", 0.1124, 0.2399, 0.0391], ["O", 0.9578, 0.9301, 0.1155], ["O", 0.2503, 0.0788, 0.3559], ["B", 0.0636, 0.4308, 0.6442], ["O", 0.0493, 0.7347, 0.959], ["O", 0.6944, 0.4737, 0.3], ["O", 0.5231, 0.1793, 0.9147], ["O", 0.0513, 0.1671, 0.6541], ["B", 0.8603, 0.8429, 0.8101], ["O", 0.5811, 0.095, 0.1568], ["B", 0.4979, 0.1358, 0.1542], ["Si", 0.0941, 0.3432, 0.9653], ["B", 0.455, 0.6976, 0.8481], ["Si", 0.7337, 0.4561, 0.7518], ["B", 0.477, 0.166, 0.8143], ["B", 0.2568, 0.3693, 0.6575], ["B", 0.5105, 0.8411, 0.3934], ["O", 0.1101, 0.8455, 0.2305], ["O", 0.0828, 0.534, 0.6586], ["O", 0.3111, 0.3117, 0.0602], ["B", 0.1144, 0.8153, 0.944], ["O", 0.814, 0.396, 0.6687], ["O", 0.4087, 0.3675, 0.2147], ["O", 0.6984, 0.8979, 0.027], ["O", 0.7791, 0.5642, 0.8093], ["O", 0.5998, 0.8799, 0.3645], ["B", 0.6968, 0.8326, 0.1153], ["O", 0.9835, 0.3796, 0.6184], ["O", 0.8875, 0.2265, 0.6069], ["O", 0.5486, 0.8335, 0.6888], ["O", 0.45, 0.5327, 0.6265], ["B", 0.4618, 0.8567, 0.7364], ["B", 0.3438, 0.8394, 0.2992], ["O", 0.0181, 0.429, 0.0242], ["O", 0.4823, 0.2921, 0.3777], ["O", 0.826, 0.7423, 0.8249], ["O", 0.5218, 0.4663, 0.3187], ["O", 0.4598, 0.0576, 0.5684], ["B", 0.6746, 0.8774, 0.4438], ["O", 0.4931, 0.8084, 0.4971], ["O", 0.8383, 0.3759, 0.4316], ["B", 0.5633, 0.2667, 0.444], ["O", 0.3945, 0.9349, 0.7003], ["B", 0.6228, 0.1687, 0.9384], ["O", 0.4094, 0.1814, 0.1491], ["O", 0.9791, 0.7196, 0.1421], ["B", 0.0399, 0.81, 0.7685], ["O", 0.1802, 0.8475, 0.0228], ["O", 0.5876, 0.605, 0.2176], ["O", 0.5583, 0.2019, 0.5307], ["Si", 0.2018, 0.8768, 0.1539], ["O", 0.763, 0.8367, 0.203], ["B", 0.575, 0.7877, 0.578], ["O", 0.1241, 0.9805, 0.4807], ["O", 0.8389, 0.0237, 0.236], ["B", 0.1034, 0.2014, 0.143], ["O", 0.3185, 0.2881, 0.6915], ["O", 0.1091, 0.8558, 0.8394], ["B", 0.8781, 0.0035, 0.1295], ["O", 0.2115, 0.0063, 0.1694], ["O", 0.6298, 0.7541, 0.1161], ["O", 0.6719, 0.074, 0.9129], ["O", 0.5906, 0.669, 0.5837], ["O", 0.3482, 0.4801, 0.9887], ["O", 0.359, 0.4988, 0.7945], ["O", 0.966, 0.0723, 0.5131], ["O", 0.5277, 0.1684, 0.717], ["O", 0.4295, 0.8018, 0.8279], ["B", 0.3771, 0.2894, 0.1426], ["B", 0.2148, 0.0888, 0.2487], ["O", 0.4421, 0.8364, 0.3072], ["B", 0.0228, 0.6222, 0.6996], ["B", 0.3873, 0.9972, 0.6102], ["O", 0.2904, 0.4599, 0.6199], ["B", 0.4725, 0.3745, 0.3046], ["O", 0.9622, 0.2418, 0.3637], ["O", 0.2821, 0.8712, 0.3881], ["O", 0.6662, 0.8334, 0.5433], ["Si", 0.2399, 0.9835, 0.4452], ["O", 0.2075, 0.18, 0.7816], ["O", 0.0121, 0.1791, 0.1804], ["Si", 0.7524, 0.9871, 0.9584], ["O", 0.1969, 0.4005, 0.9425], ["B", 0.6006, 0.5152, 0.2777], ["O", 0.5297, 0.6366, 0.7966]]}, "run_times": ["r²SCAN and HSE06 on the channel in our DFT code, 2 runs (3 to 12 atoms): 8 to 30 s each on 16 vCPUs (AMD EPYC, Intel Xeon).", "melt, quench and vibrations of the glass with PET-MAD, 6 runs (130 atoms): 3,027 to 3,882 s each on 4 vCPUs (AMD EPYC).", "r²SCAN relaxation of the glass in our DFT code, 6 runs (130 atoms): 197 to 810 s each on 16 vCPUs (AMD EPYC, Intel Xeon).", "levels of the glass in our DFT code, once with HSE06 and twice with dielectric-dependent PBE0, 6 runs (130 atoms): 247 to 446 s each on 16 vCPUs (AMD EPYC).", "melt and quench of the film with PET-MAD, 16 runs (155 atoms): 1,628 to 8,226 s each on 4 vCPUs (AMD EPYC, Intel Xeon).", "relaxation of the sheet on the film with PET-MAD and D3, 16 runs (191 atoms): 598 to 1,290 s each on 4 vCPUs (AMD EPYC).", "r²SCAN+rVV10 relaxation of the stack in our DFT code, 16 runs (191 atoms): 66 to 151 s each on 16 vCPUs (AMD EPYC, Intel Xeon)."]}